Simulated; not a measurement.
{"formula": "Ni5P2", "space_group": "P6_3cm", "property": "surface energy and work function", "of": {"face": "(1 0 -1 0)", "termination": "2 Ni, with NiP2 at 0.29 Å beneath it as cut"}, "method": {"name": "r²SCAN on a slab", "program": "dft", "known_error": "In our r²SCAN tests, work functions were 0.2 eV too low on average and up to 0.7 (37 faces of 16 crystals), and five elements' mean surface energies within 21% of measurement; compounds' are untested."}, "notes": ["The slab has no spin, so any moment that Ni would take up at the face is left out.", "The surface stress is rough: in our test on one face of a metal, it went from 0.8 to 1.9 N/m with the mesh and the thickness.", "The cut breaks 30.4 Ni–Ni (2.40 to 2.77 Å) and 25.3 Ni–P (2.16 to 2.72 Å) bonds per nm², for the two new faces together.", "The slab is bare and stoichiometric. A learned potential (PET-OMat) chose its cut and starting positions, from which r²SCAN relaxed it, with its middle held. A reconstruction may have been missed, and no other thickness was tried."], "caution": "Some of these results are doubtful; see the notes after them.", "values": {"surface_energy_J_per_m2": 1.63, "work_function_eV": 4.94, "tensile_surface_stress_averaged_over_directions_N_per_m": 1.7, "outer_atoms_move_out_from_slab_middle_A": {"Ni": {"least": -0.31, "greatest": -0.13}}}, "structure": {"cell": {"a": 6.515, "c": 12.131}, "sites": [["Ni", "2a", 0, 0, 0], ["Ni", "4b", "1/3", "2/3", 0.1385], ["Ni", "6c", 0.2332, 0, 0.1727], ["Ni", "6c", 0.3085, 0, 0.3804], ["Ni", "6c", 0.3826, 0, 0.7702], ["Ni", "6c", 0.383, 0, 0.9892], ["P", "2a", 0, 0, 0.3093], ["P", "4b", "1/3", "2/3", 0.3398], ["P", "6c", 0.3252, 0, 0.5734]], "relaxed_in": "r²SCAN", "starting_structure": "a calculated one from the Materials Project", "slab": {"atoms": 84, "thickness_A": 11.3, "surface_cell": {"a": 6.51, "b": 12.13, "gamma": 90.0}}}, "ground_state": {"method": "r²SCAN", "program": "dft", "energy_above_hull_meV_per_atom": 17, "magnetic_order": "none"}, "notes_on_the_results": {"notes": ["Relaxed in a learned potential, the crystal itself gains a little by distorting, which may have lowered this surface energy by up to 0.09 J/m²."]}, "run_times": {"this_property": ["The learned potential PET-OMat, first guess at the structure, which DFT may not use (42 atoms): 13 s on 4 vCPUs (AMD EPYC).", "The learned potential PET-OMat, screening and relaxations of candidate slabs, 5 runs: from 2.7 min (at most 112 atoms, 1 face) to 7.5 min (at most 112 atoms, 3 faces) on 16 vCPUs, summing to 21 min.", "r²SCAN relaxation in a fixed cell, 5 runs (cell with vacuum): from 19 s (42 atoms, 36 k-points, 5 steps) to 9.0 min (84 atoms, 18 k-points, 6 steps) on 16 vCPUs, summing to 16 min.", "r²SCAN single point, 8 runs: from 20 s (42 atoms, 81 k-points, cell with vacuum) to 8.8 min (84 atoms, 36 k-points, cell with vacuum) on 16 vCPUs, summing to 35 min.", "Together these used 19 vCPU-hours.", "These runs were for 5 cuts of its faces together."]}}